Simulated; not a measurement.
{"pair": "Kr–Re", "atomic_numbers": [36, 75], "series": ["Short-range repulsion between Kr and another atom", "Short-range repulsion between Re and another atom"], "about": "The energy of two neutral atoms as they're pushed together, over that of the separate atoms in the same method. It sets how an ion scatters and slows in plasma etching, sputtering and implantation. Each value is that of the lowest electronic state found with the nuclei at rest. A real collision can be too fast to stay in that state, and can eject electrons, and in a solid the neighbours change the last few eV.", "method": "All-electron calculations in PySCF, spin-unrestricted, with scalar relativity (spin-free X2C), Gaussian nuclei, density fitting and no spin–orbit coupling. The basis is Dyall's uncontracted all-electron triple-zeta one, to which we added even-tempered diffuse functions, and d and f functions in its gaps. It has no counterpoise correction. Of the functionals, r²SCAN is the main one, and only ωB97M-V has a term for dispersion.", "search": "At each distance r²SCAN searched the spins and the numbers of filled σ, π, δ and φ orbitals, in the like double-zeta basis, with real orbitals and the symmetry C2v. It moved one electron at a time, tried the neighbouring distances' configurations and orbitals, and tried opposite spins on the two atoms. The other methods ranked up to twelve of its configurations within 2 eV of its lowest, in that basis. Its own lowest few and each of theirs were then run in the triple-zeta basis, where each method gives its lowest. They all start from r²SCAN's orbitals, so they can miss a state that it puts higher or lacks, as where Hartree–Fock would part the two spins further, or slide into another of the same symmetry. No solution's stability was tested, so one may be a saddle point, and too high. For each free atom, up to eight within 2 eV were run in every method. A d-block atom was also run from every high-spin filling of its s and d orbitals, and of their hybrids. Under about 100 eV, Hartree–Fock then made a like search of its own for the pair, and gives the lower of its two results. MP2 and CCSD(T) weren't run on that search's states.", "correlated_methods": "CCSD(T) is unrestricted MP2 in the triple-zeta basis, plus the difference between CCSD(T) and MP2 in the double-zeta one, without its highest empty orbitals. For the pair it's the lowest over the configurations that are lowest in r²SCAN, ωB97M-V or MP2. A run with an amplitude over 0.6 has broken down, and isn't counted, for the pair or for an atom. CCSD(T) also needs the same Hartree–Fock determinant in both bases. So under 100 eV it isn't given where a jump in the difference between their MP2 correlation energies suggests otherwise, as at about 0.2% of points. MP2 and CCSD(T) correlate the outer 35 of the 111 electrons, and are given only at distances where a gap still lies between those and the rest. In MP2 tests of four heavy pairs that freeze shallow shells, that raised the repulsion by up to 4% at 20 to 110 eV, and by up to 16% at a few eV.", "formulas": "ZBL, Kr–C and Molière aren't calculations of this pair. They're the general screened Coulomb formulas that simulators of sputtering and implantation use, with the last two on Firsov's screening length, as in SDTrimSP's manual (Mutzke et al., report IPP 2019-02).", "numerical_checks": "A sample of 89 pairs was searched again, about twice as widely. Atoms with open d shells are the hardest to search, and there is one such atom in 39 of those pairs, and two in 14. Of the sample's 1845 distances, the second search was over 0.05 eV lower at 5 (at worst by 0.08 eV, for Mg–La at 2.2 Å, or 4% of its energy of 2.11 eV), and the first at 4 (at worst by 0.12 eV, for Br–Zr at 2 Å, or 7.1% of its energy of -1.67 eV). At 24 test geometries of 12 pairs, a much finer grid, exact integrals on the same density, and dropping fewer nearly dependent functions each moved r²SCAN's repulsion by at most 0.004 eV, and at most 0.7%.", "lab_check": "This sort of pair hasn't been checked against measurements, which we have only for pairs of noble gases. Pairs of noble gases missed our check against 26 curves of 14 pairs, which were fitted to the scattering of fast beams between 1954 and 1974, and mostly come from one review (Leonas, Sov. Phys. Usp. 15, 266 (1973)). At the middles of those curves, from 0.4 to 78 eV, r²SCAN's closest approach is off by a mean 5.4% (the mark was 5%, the signed mean is +3.7% and the worst 13%), CCSD(T)'s by 5.4% and the ZBL formula's by 9.7%. In its changes between pairs, of a mean 0.61 Å, r²SCAN is off by 21% (the mark was a third), with the right sign in 219 of the 222 over 0.1 Å.", "doubts": ["All the methods lack spin–orbit coupling, which is strong in Re. In rough tests of six pairs with W, Pt, Pb or Bi (smeared r²SCAN without spin, in the double-zeta basis), it raised the repulsion by 8 to 48% at 2 to 5 eV, and moved it by up to 5% near 35 eV, and by at most 0.6% over 200 eV. So the last few eV are probably too low, and the free atom's spin needn't be the real one's."], "free_atoms_in_r²SCAN": {"Kr": {"spin": 0, "highest_filled_level_eV": -9.65}, "Re": {"spin": 5, "highest_filled_level_eV": -4.91}}, "energies_eV": [{"distance_Å": 0.35, "r²SCAN": 9190.3, "LDA": 9169.8, "PBE0": 9184.6, "ωB97M-V": 9189.7, "Hartree–Fock": 9194.4, "ZBL": 10133.6, "Kr–C": 9166.2, "Molière": 10439.6}, {"distance_Å": 0.4, "r²SCAN": 6302.1, "LDA": 6285.1, "PBE0": 6298.3, "ωB97M-V": 6302.6, "Hartree–Fock": 6308.7, "ZBL": 6976.2, "Kr–C": 6254.0, "Molière": 7450.6}, {"distance_Å": 0.45, "r²SCAN": 4448.8, "LDA": 4434.6, "PBE0": 4446.1, "ωB97M-V": 4449.5, "Hartree–Fock": 4455.8, "ZBL": 4938.6, "Kr–C": 4382.6, "Molière": 5429.9}, {"distance_Å": 0.5, "r²SCAN": 3177.4, "LDA": 3165.2, "PBE0": 3175.4, "ωB97M-V": 3178.3, "Hartree–Fock": 3184.5, "ZBL": 3576.2, "Kr–C": 3139.8, "Molière": 4018.6}, {"distance_Å": 0.6, "r²SCAN": 1665.4, "LDA": 1657.1, "PBE0": 1664.3, "ωB97M-V": 1666.2, "Hartree–Fock": 1669.4, "MP2": 1666.8, "CCSD(T)": 1667.9, "ZBL": 1976.4, "Kr–C": 1698.8, "Molière": 2274.3}, {"distance_Å": 0.7, "r²SCAN": 942.0, "LDA": 935.5, "PBE0": 941.5, "ωB97M-V": 942.8, "Hartree–Fock": 946.3, "MP2": 942.4, "CCSD(T)": 943.7, "ZBL": 1151.4, "Kr–C": 969.3, "Molière": 1326.9}, {"distance_Å": 0.8, "r²SCAN": 567.1, "LDA": 561.6, "PBE0": 566.9, "ωB97M-V": 568.0, "Hartree–Fock": 572.4, "MP2": 567.3, "CCSD(T)": 568.8, "ZBL": 697.7, "Kr–C": 574.5, "Molière": 790.9}, {"distance_Å": 0.9, "r²SCAN": 353.3, "LDA": 348.6, "PBE0": 353.3, "ωB97M-V": 354.3, "Hartree–Fock": 359.3, "MP2": 353.3, "CCSD(T)": 355.1, "ZBL": 436.1, "Kr–C": 350.1, "Molière": 479.0}, {"distance_Å": 1.0, "r²SCAN": 224.1, "LDA": 220.1, "PBE0": 224.4, "ωB97M-V": 225.6, "Hartree–Fock": 230.7, "MP2": 223.8, "CCSD(T)": 225.9, "ZBL": 279.8, "Kr–C": 217.7, "Molière": 293.8}, {"distance_Å": 1.1, "r²SCAN": 144.3, "LDA": 140.6, "PBE0": 144.6, "ωB97M-V": 145.7, "Hartree–Fock": 151.3, "MP2": 143.8, "CCSD(T)": 145.8, "ZBL": 183.7, "Kr–C": 137.5, "Molière": 182.0}, {"distance_Å": 1.2, "r²SCAN": 94.06, "LDA": 90.78, "PBE0": 94.28, "ωB97M-V": 95.24, "Hartree–Fock": 100.5, "MP2": 93.42, "CCSD(T)": 95.24, "ZBL": 123.1, "Kr–C": 87.81, "Molière": 113.7}, {"distance_Å": 1.3, "r²SCAN": 62.37, "LDA": 59.44, "PBE0": 62.55, "ωB97M-V": 63.4, "Hartree–Fock": 67.85, "MP2": 61.77, "CCSD(T)": 63.38, "ZBL": 84.03, "Kr–C": 56.6, "Molière": 71.5}, {"distance_Å": 1.4, "r²SCAN": 41.48, "LDA": 39.26, "PBE0": 41.74, "ωB97M-V": 42.56, "Hartree–Fock": 46.47, "MP2": 41.39, "CCSD(T)": 42.64, "ZBL": 58.34, "Kr–C": 36.75, "Molière": 45.24}, {"distance_Å": 1.5, "r²SCAN": 27.73, "LDA": 25.78, "PBE0": 27.99, "ωB97M-V": 28.74, "Hartree–Fock": 32.36, "MP2": 27.73, "CCSD(T)": 28.8, "ZBL": 41.13, "Kr–C": 24.01, "Molière": 28.77}, {"distance_Å": 1.6, "r²SCAN": 18.68, "LDA": 16.98, "PBE0": 18.94, "ωB97M-V": 19.61, "Hartree–Fock": 22.93, "MP2": 18.77, "CCSD(T)": 19.67, "ZBL": 29.4, "Kr–C": 15.76, "Molière": 18.38}, {"distance_Å": 1.8, "r²SCAN": 8.845, "LDA": 7.462, "PBE0": 9.062, "ωB97M-V": 9.453, "Hartree–Fock": 11.48, "MP2": 9.075, "CCSD(T)": 9.648, "ZBL": 15.57, "Kr–C": 6.874, "Molière": 7.587}, {"distance_Å": 2.0, "r²SCAN": 4.458, "LDA": 3.409, "PBE0": 4.539, "ωB97M-V": 4.849, "Hartree–Fock": 6.1, "MP2": 4.567, "CCSD(T)": 4.874, "ZBL": 8.576, "Kr–C": 3.038, "Molière": 3.171}, {"distance_Å": 2.2, "r²SCAN": 2.25, "LDA": 1.618, "PBE0": 2.355, "ωB97M-V": 2.578, "Hartree–Fock": 3.505, "MP2": 2.426, "CCSD(T)": 2.603, "ZBL": 4.864, "Kr–C": 1.356, "Molière": 1.338}, {"distance_Å": 2.4, "r²SCAN": 1.209, "LDA": 0.754, "PBE0": 1.323, "ωB97M-V": 1.476, "Hartree–Fock": 2.166, "MP2": 1.397, "CCSD(T)": 1.499, "ZBL": 2.821, "Kr–C": 0.611, "Molière": 0.57}, {"distance_Å": 2.6, "r²SCAN": 0.685, "LDA": 0.349, "PBE0": 0.787, "ωB97M-V": 0.881, "Hartree–Fock": 1.401, "MP2": 0.829, "CCSD(T)": 0.9, "ZBL": 1.664, "Kr–C": 0.277, "Molière": 0.244}, {"distance_Å": 2.8, "r²SCAN": 0.4, "LDA": 0.141, "PBE0": 0.479, "ωB97M-V": 0.523, "Hartree–Fock": 0.923, "MP2": 0.482, "CCSD(T)": 0.54, "ZBL": 0.994, "Kr–C": 0.126, "Molière": 0.105}, {"distance_Å": 3.0, "r²SCAN": 0.235, "LDA": 0.027, "PBE0": 0.287, "ωB97M-V": 0.297, "Hartree–Fock": 0.609, "MP2": 0.266, "CCSD(T)": 0.314, "ZBL": 0.599, "Kr–C": 0.058, "Molière": 0.046}, {"distance_Å": 3.25, "r²SCAN": 0.119, "LDA": -0.043, "PBE0": 0.145, "ωB97M-V": 0.13, "Hartree–Fock": 0.36, "MP2": 0.11, "CCSD(T)": 0.145, "ZBL": 0.321, "Kr–C": 0.022, "Molière": 0.016}, {"distance_Å": 3.5, "r²SCAN": 0.057, "LDA": -0.068, "PBE0": 0.066, "ωB97M-V": 0.043, "Hartree–Fock": 0.211, "MP2": 0.028, "CCSD(T)": 0.054, "ZBL": 0.174, "Kr–C": 0.008, "Molière": 0.006}, {"distance_Å": 3.75, "r²SCAN": 0.023, "LDA": -0.069, "PBE0": 0.026, "ωB97M-V": 0.001, "Hartree–Fock": 0.123, "MP2": -0.012, "CCSD(T)": 0.009, "ZBL": 0.095, "Kr–C": 0.003, "Molière": 0.002}], "closest_approach": {"about": "The turning point of a head-on collision with that energy in the centre-of-mass frame, by interpolating each method's energies.", "values": [{"energy_eV": 1, "distance_Å": {"r²SCAN": 2.465, "LDA": 2.326, "PBE0": 2.506, "ωB97M-V": 2.55, "Hartree–Fock": 2.761, "MP2": 2.528, "CCSD(T)": 2.559, "ZBL": 2.797, "Kr–C": 2.276, "Molière": 2.268}, "formulas'_errors_in_%_of_r²SCAN's_distance": {"ZBL": 13.5, "Kr–C": -7.7, "Molière": -8.0}, "of_the_methods_but_Hartree–Fock": {"spread_in_%_of_r²SCAN's_distance": 9.4, "against_ZBL": "all stop the atoms closer together"}}, {"energy_eV": 3, "distance_Å": {"r²SCAN": 2.114, "LDA": 2.034, "PBE0": 2.124, "ωB97M-V": 2.15, "Hartree–Fock": 2.262, "MP2": 2.13, "CCSD(T)": 2.153, "ZBL": 2.377, "Kr–C": 2.003, "Molière": 2.013}, "formulas'_errors_in_%_of_r²SCAN's_distance": {"ZBL": 12.4, "Kr–C": -5.3, "Molière": -4.8}, "of_the_methods_but_Hartree–Fock": {"spread_in_%_of_r²SCAN's_distance": 5.6, "against_ZBL": "all stop the atoms closer together"}}, {"energy_eV": 10, "distance_Å": {"r²SCAN": 1.766, "LDA": 1.728, "PBE0": 1.772, "ωB97M-V": 1.784, "Hartree–Fock": 1.842, "MP2": 1.773, "CCSD(T)": 1.79, "ZBL": 1.947, "Kr–C": 1.709, "Molière": 1.737}, "formulas'_errors_in_%_of_r²SCAN's_distance": {"ZBL": 10.3, "Kr–C": -3.2, "Molière": -1.6}, "of_the_methods_but_Hartree–Fock": {"spread_in_%_of_r²SCAN's_distance": 3.5, "against_ZBL": "all stop the atoms closer together"}}, {"energy_eV": 30, "distance_Å": {"r²SCAN": 1.48, "LDA": 1.464, "PBE0": 1.482, "ωB97M-V": 1.489, "Hartree–Fock": 1.522, "MP2": 1.48, "CCSD(T)": 1.489, "ZBL": 1.594, "Kr–C": 1.447, "Molière": 1.491}, "formulas'_errors_in_%_of_r²SCAN's_distance": {"ZBL": 7.7, "Kr–C": -2.2, "Molière": 0.7}, "of_the_methods_but_Hartree–Fock": {"spread_in_%_of_r²SCAN's_distance": 1.7, "against_ZBL": "all stop the atoms closer together"}}, {"energy_eV": 100, "distance_Å": {"r²SCAN": 1.185, "LDA": 1.178, "PBE0": 1.186, "ωB97M-V": 1.188, "Hartree–Fock": 1.201, "MP2": 1.184, "CCSD(T)": 1.188, "ZBL": 1.254, "Kr–C": 1.171, "Molière": 1.228}, "formulas'_errors_in_%_of_r²SCAN's_distance": {"ZBL": 5.8, "Kr–C": -1.2, "Molière": 3.5}, "of_the_methods_but_Hartree–Fock": {"spread_in_%_of_r²SCAN's_distance": 0.9, "against_ZBL": "all stop the atoms closer together"}}, {"energy_eV": 300, "distance_Å": {"r²SCAN": 0.936, "LDA": 0.932, "PBE0": 0.936, "ωB97M-V": 0.936, "Hartree–Fock": 0.94, "MP2": 0.935, "CCSD(T)": 0.937, "ZBL": 0.984, "Kr–C": 0.932, "Molière": 0.996}, "formulas'_errors_in_%_of_r²SCAN's_distance": {"ZBL": 5.2, "Kr–C": -0.4, "Molière": 6.4}, "of_the_methods_but_Hartree–Fock": {"spread_in_%_of_r²SCAN's_distance": 0.5, "against_ZBL": "all stop the atoms closer together"}}, {"energy_eV": 1000, "distance_Å": {"r²SCAN": 0.689, "LDA": 0.688, "PBE0": 0.689, "ωB97M-V": 0.689, "Hartree–Fock": 0.69, "MP2": 0.689, "CCSD(T)": 0.689, "ZBL": 0.727, "Kr–C": 0.694, "Molière": 0.754}, "formulas'_errors_in_%_of_r²SCAN's_distance": {"ZBL": 5.6, "Kr–C": 0.8, "Molière": 9.5}, "of_the_methods_but_Hartree–Fock": {"spread_in_%_of_r²SCAN's_distance": 0.2, "against_ZBL": "all stop the atoms closer together"}}, {"energy_eV": 3000, "distance_Å": {"r²SCAN": 0.509, "LDA": 0.508, "PBE0": 0.508, "ωB97M-V": 0.509, "Hartree–Fock": 0.509, "ZBL": 0.529, "Kr–C": 0.507, "Molière": 0.551}, "formulas'_errors_in_%_of_r²SCAN's_distance": {"ZBL": 3.9, "Kr–C": -0.3, "Molière": 8.2}, "of_the_methods_but_Hartree–Fock": {"spread_in_%_of_r²SCAN's_distance": 0.1, "against_ZBL": "all stop the atoms closer together"}}]}, "momentum_transfer_cross_section": {"about": "The classical scattering integral of 1 − cos θ over the impact area, at that energy in the centre-of-mass frame, by our own quadrature. A calculated curve counts only where it's positive, so the pair's attraction is left out. The nuclear stopping is the energy that the moving atom loses to one at rest, integrated over the impact area, and so is that area times half its loss in a head-on collision. It's for the elements' mean masses, and leaves out electronic stopping.", "values": [{"energy_eV": 100, "area_Å²": {"r²SCAN": 5.05, "LDA": 4.97, "PBE0": 5.05, "ωB97M-V": 5.08, "Hartree–Fock": 5.21, "MP2": 5.03, "CCSD(T)": 5.08, "ZBL": 5.69, "Kr–C": 4.89, "Molière": 5.31}, "formulas'_errors_in_%_of_r²SCAN's_area": {"ZBL": 12.8, "Kr–C": -3.0, "Molière": 5.2}, "nuclear_stopping": {"Kr on Re": {"energy_in_the_laboratory_eV": 145, "eV_Å²": {"r²SCAN": 313.0, "ZBL": 353.0}}, "Re on Kr": {"energy_in_the_laboratory_eV": 322, "eV_Å²": {"r²SCAN": 696.0, "ZBL": 785.0}}}}, {"energy_eV": 300, "area_Å²": {"r²SCAN": 3.23, "LDA": 3.2, "PBE0": 3.23, "ωB97M-V": 3.24, "Hartree–Fock": 3.28, "MP2": 3.22, "CCSD(T)": 3.24, "ZBL": 3.57, "Kr–C": 3.19, "Molière": 3.58}, "formulas'_errors_in_%_of_r²SCAN's_area": {"ZBL": 10.6, "Kr–C": -1.4, "Molière": 10.9}, "nuclear_stopping": {"Kr on Re": {"energy_in_the_laboratory_eV": 435, "eV_Å²": {"r²SCAN": 601.0, "ZBL": 665.0}}, "Re on Kr": {"energy_in_the_laboratory_eV": 967, "eV_Å²": {"r²SCAN": 1340.0, "ZBL": 1480.0}}}}, {"energy_eV": 1000, "area_Å²": {"r²SCAN": 1.81, "LDA": 1.81, "PBE0": 1.81, "ωB97M-V": 1.82, "Hartree–Fock": 1.82, "MP2": 1.81, "CCSD(T)": 1.82, "ZBL": 2.01, "Kr–C": 1.83, "Molière": 2.14}, "formulas'_errors_in_%_of_r²SCAN's_area": {"ZBL": 11.0, "Kr–C": 0.9, "Molière": 17.9}, "nuclear_stopping": {"Kr on Re": {"energy_in_the_laboratory_eV": 1450, "eV_Å²": {"r²SCAN": 1130.0, "ZBL": 1250.0}}, "Re on Kr": {"energy_in_the_laboratory_eV": 3222, "eV_Å²": {"r²SCAN": 2500.0, "ZBL": 2780.0}}}}, {"energy_eV": 3000, "area_Å²": {"r²SCAN": 1.0, "LDA": 1.0, "PBE0": 1.0, "ωB97M-V": 1.0, "Hartree–Fock": 1.0, "ZBL": 1.1, "Kr–C": 1.01, "Molière": 1.2}, "formulas'_errors_in_%_of_r²SCAN's_area": {"ZBL": 9.9, "Kr–C": 0.9, "Molière": 19.7}, "nuclear_stopping": {"Kr on Re": {"energy_in_the_laboratory_eV": 4350, "eV_Å²": {"r²SCAN": 1870.0, "ZBL": 2060.0}}, "Re on Kr": {"energy_in_the_laboratory_eV": 9666, "eV_Å²": {"r²SCAN": 4160.0, "ZBL": 4570.0}}}}]}, "electronic_states": {"about": "In r²SCAN. The screening is the energy as a share of the bare nuclei's repulsion. The spin is the excess of electrons with one spin over those with the other, or 2S. Where S² is well over S(S + 1), the determinant mixes several spin states, and its spin needn't be the true ground state's. Other methods' spins are given where their lowest configuration's differs. A dipole is positive if the second atom's end is. The next configuration's energy is over the lowest's, and is given only where one that was run lies within 1 eV. It has to differ in its numbers of σ, π, δ or φ electrons, or of doubly filled orbitals.", "values": [{"distance_Å": 0.35, "screening": 0.0827, "electrons": "40 σ, 47 π, 20 δ, 4 φ", "spin": 1, "S²": 0.77, "highest_filled_level_eV": -3.45, "dipole_D": -2.23, "next_configuration_eV": 0.52, "starts_tried": 14}, {"distance_Å": 0.4, "screening": 0.0648, "electrons": "40 σ, 47 π, 20 δ, 4 φ", "spin": 1, "S²": 0.77, "highest_filled_level_eV": -3.97, "dipole_D": -0.73, "starts_tried": 11}, {"distance_Å": 0.45, "screening": 0.0515, "electrons": "40 σ, 47 π, 20 δ, 4 φ", "spin": 1, "S²": 0.77, "highest_filled_level_eV": -4.85, "dipole_D": -0.1, "next_configuration_eV": 0.97, "starts_tried": 13}, {"distance_Å": 0.5, "screening": 0.0409, "electrons": "40 σ, 47 π, 20 δ, 4 φ", "spin": 1, "S²": 0.77, "highest_filled_level_eV": -4.79, "dipole_D": -3.19, "starts_tried": 11}, {"distance_Å": 0.6, "screening": 0.0257, "electrons": "40 σ, 47 π, 20 δ, 4 φ", "spin": 1, "S²": 0.76, "highest_filled_level_eV": -4.66, "dipole_D": -2.9, "starts_tried": 10}, {"distance_Å": 0.7, "screening": 0.017, "electrons": "40 σ, 47 π, 20 δ, 4 φ", "spin": 1, "S²": 0.76, "highest_filled_level_eV": -4.65, "dipole_D": -2.38, "starts_tried": 10}, {"distance_Å": 0.8, "screening": 0.0117, "electrons": "40 σ, 47 π, 20 δ, 4 φ", "spin": 1, "S²": 0.75, "highest_filled_level_eV": -4.68, "dipole_D": -1.84, "starts_tried": 10}, {"distance_Å": 0.9, "screening": 0.00818, "electrons": "40 σ, 47 π, 20 δ, 4 φ", "spin": 1, "S²": 0.75, "highest_filled_level_eV": -4.63, "dipole_D": -1.06, "next_configuration_eV": 0.87, "starts_tried": 12}, {"distance_Å": 1.0, "screening": 0.00576, "electrons": "41 σ, 46 π, 20 δ, 4 φ", "spin": 3, "S²": 3.76, "highest_filled_level_eV": -5.06, "dipole_D": -1.47, "starts_tried": 15}, {"distance_Å": 1.1, "screening": 0.00408, "electrons": "42 σ, 45 π, 20 δ, 4 φ", "spin": 1, "S²": 0.76, "highest_filled_level_eV": -4.31, "dipole_D": -1.12, "spin_in_other_methods": {"Hartree–Fock": 3}, "next_configuration_eV": 0.69, "starts_tried": 15}, {"distance_Å": 1.2, "screening": 0.0029, "electrons": "42 σ, 45 π, 20 δ, 4 φ", "spin": 1, "S²": 0.76, "highest_filled_level_eV": -4.14, "dipole_D": -0.72, "starts_tried": 14}, {"distance_Å": 1.3, "screening": 0.00209, "electrons": "42 σ, 45 π, 20 δ, 4 φ", "spin": 1, "S²": 0.76, "highest_filled_level_eV": -4.13, "dipole_D": -0.56, "spin_in_other_methods": {"Hartree–Fock": 3}, "next_configuration_eV": 0.14, "starts_tried": 17}, {"distance_Å": 1.4, "screening": 0.00149, "electrons": "42 σ, 46 π, 19 δ, 4 φ", "spin": 3, "S²": 3.77, "highest_filled_level_eV": -4.59, "dipole_D": -0.19, "next_configuration_eV": 0.54, "starts_tried": 20}, {"distance_Å": 1.5, "screening": 0.00107, "electrons": "42 σ, 46 π, 19 δ, 4 φ", "spin": 3, "S²": 3.77, "highest_filled_level_eV": -4.15, "dipole_D": -0.35, "starts_tried": 21}, {"distance_Å": 1.6, "screening": 0.000769, "electrons": "42 σ, 46 π, 19 δ, 4 φ", "spin": 3, "S²": 3.77, "highest_filled_level_eV": -3.76, "dipole_D": -0.59, "next_configuration_eV": 0.71, "starts_tried": 22}, {"distance_Å": 1.8, "screening": 0.000409, "electrons": "42 σ, 46 π, 19 δ, 4 φ", "spin": 3, "S²": 3.78, "highest_filled_level_eV": -3.3, "dipole_D": -1.17, "spin_in_other_methods": {"Hartree–Fock": 5}, "next_configuration_eV": 0.22, "starts_tried": 21}, {"distance_Å": 2.0, "screening": 0.000229, "electrons": "43 σ, 46 π, 18 δ, 4 φ", "spin": 5, "S²": 8.78, "highest_filled_level_eV": -3.75, "dipole_D": -3.93, "spin_in_other_methods": {"LDA": 3}, "next_configuration_eV": 0.24, "starts_tried": 24}, {"distance_Å": 2.2, "screening": 0.000127, "electrons": "43 σ, 46 π, 18 δ, 4 φ", "spin": 5, "S²": 8.78, "highest_filled_level_eV": -4.28, "dipole_D": -3.6, "next_configuration_eV": 0.74, "starts_tried": 16}, {"distance_Å": 2.4, "screening": 7.46e-05, "electrons": "43 σ, 46 π, 18 δ, 4 φ", "spin": 5, "S²": 8.78, "highest_filled_level_eV": -4.21, "dipole_D": -3.16, "next_configuration_eV": 0.78, "starts_tried": 16}, {"distance_Å": 2.6, "screening": 4.58e-05, "electrons": "43 σ, 46 π, 18 δ, 4 φ", "spin": 5, "S²": 8.79, "highest_filled_level_eV": -4.23, "dipole_D": -2.66, "next_configuration_eV": 0.84, "starts_tried": 16}, {"distance_Å": 2.8, "screening": 2.88e-05, "electrons": "43 σ, 46 π, 18 δ, 4 φ", "spin": 5, "S²": 8.79, "highest_filled_level_eV": -4.33, "dipole_D": -2.14, "next_configuration_eV": 0.91, "starts_tried": 16}, {"distance_Å": 3.0, "screening": 1.82e-05, "electrons": "43 σ, 46 π, 18 δ, 4 φ", "spin": 5, "S²": 8.79, "highest_filled_level_eV": -4.45, "dipole_D": -1.66, "starts_tried": 17}, {"distance_Å": 3.25, "screening": 9.97e-06, "electrons": "43 σ, 46 π, 18 δ, 4 φ", "spin": 5, "S²": 8.79, "highest_filled_level_eV": -4.59, "dipole_D": -1.16, "starts_tried": 17}, {"distance_Å": 3.5, "screening": 5.09e-06, "electrons": "43 σ, 46 π, 18 δ, 4 φ", "spin": 5, "S²": 8.79, "highest_filled_level_eV": -4.71, "dipole_D": -0.76, "starts_tried": 18}, {"distance_Å": 3.75, "screening": 2.21e-06, "electrons": "43 σ, 46 π, 18 δ, 4 φ", "spin": 5, "S²": 8.79, "highest_filled_level_eV": -4.79, "dipole_D": -0.47, "starts_tried": 13}]}, "convergence_with_the_basis": [{"distance_Å": 0.5, "r²SCAN_eV": {"double_zeta": 3202.6, "triple_zeta": 3177.4, "quadruple_zeta": 3173.6}, "triple_over_quadruple_in_%": 0.1}, {"distance_Å": 0.9, "r²SCAN_eV": {"double_zeta": 357.0, "triple_zeta": 353.3, "quadruple_zeta": 351.2}, "triple_over_quadruple_in_%": 0.6}, {"distance_Å": 1.5, "r²SCAN_eV": {"double_zeta": 28.21, "triple_zeta": 27.73, "quadruple_zeta": 27.51}, "triple_over_quadruple_in_%": 0.8}, {"distance_Å": 2.2, "r²SCAN_eV": {"double_zeta": 2.304, "triple_zeta": 2.25, "quadruple_zeta": 2.226}, "triple_over_quadruple_in_%": 1.1}], "against_VASP": {"about": "How close VASP's PAW files can come. These are other runs than those above: r²SCAN without spin and with Fermi smearing of 0.3 eV, for the pair and its atoms, so that both codes treat spin and occupations alike. The values are free energies. VASP had its PBE-made files, a cubic box of 11 Å and the stated cutoff. Its error is against PySCF with all electrons, and includes those of its frozen cores, its overlapping spheres, its cutoff and its box, and that of PySCF's basis. The box's reached 3.5% in tests with Cs, at 3 eV. VASP's error is given as a percentage only where the all-electron repulsion is over 3 eV. A null is a run that didn't converge or finish, as VASP's may not where its spheres overlap far.", "values": [{"distance_Å": 1.1, "all_electrons_eV": 141.0, "VASP_eV": {"Kr and Re at 400 eV": 110.9, "Kr and Re_pv at 400 eV": 136.2, "Kr_GW and Re_sv_GW at 900 eV": 131.7}, "error_in_%": {"Kr and Re at 400 eV": -21.3, "Kr and Re_pv at 400 eV": -3.4, "Kr_GW and Re_sv_GW at 900 eV": -6.6}}, {"distance_Å": 1.2, "all_electrons_eV": 90.77, "VASP_eV": {"Kr and Re at 400 eV": 79.95, "Kr and Re_pv at 400 eV": 93.6, "Kr_GW and Re_sv_GW at 900 eV": 87.2}, "error_in_%": {"Kr and Re at 400 eV": -11.9, "Kr and Re_pv at 400 eV": 3.1, "Kr_GW and Re_sv_GW at 900 eV": -3.9}}, {"distance_Å": 1.3, "all_electrons_eV": 59.04, "VASP_eV": {"Kr and Re at 400 eV": 56.27, "Kr and Re_pv at 400 eV": 63.36, "Kr_GW and Re_sv_GW at 900 eV": 57.67}, "error_in_%": {"Kr and Re at 400 eV": -4.7, "Kr and Re_pv at 400 eV": 7.3, "Kr_GW and Re_sv_GW at 900 eV": -2.3}}, {"distance_Å": 1.4, "all_electrons_eV": 38.55, "VASP_eV": {"Kr and Re at 400 eV": 38.7, "Kr and Re_pv at 400 eV": 42.17, "Kr_GW and Re_sv_GW at 900 eV": 38.05}, "error_in_%": {"Kr and Re at 400 eV": 0.4, "Kr and Re_pv at 400 eV": 9.4, "Kr_GW and Re_sv_GW at 900 eV": -1.3}}, {"distance_Å": 1.5, "all_electrons_eV": 25.09, "VASP_eV": {"Kr and Re at 400 eV": 26.02, "Kr and Re_pv at 400 eV": 27.55, "Kr_GW and Re_sv_GW at 900 eV": 24.94}, "error_in_%": {"Kr and Re at 400 eV": 3.7, "Kr and Re_pv at 400 eV": 9.8, "Kr_GW and Re_sv_GW at 900 eV": -0.6}}, {"distance_Å": 1.6, "all_electrons_eV": 16.18, "VASP_eV": {"Kr and Re at 400 eV": 17.09, "Kr and Re_pv at 400 eV": 17.67, "Kr_GW and Re_sv_GW at 900 eV": 16.18}, "error_in_%": {"Kr and Re at 400 eV": 5.6, "Kr and Re_pv at 400 eV": 9.2, "Kr_GW and Re_sv_GW at 900 eV": 0.0}}, {"distance_Å": 1.8, "all_electrons_eV": 6.413, "VASP_eV": {"Kr and Re at 400 eV": 6.851, "Kr and Re_pv at 400 eV": 6.866, "Kr_GW and Re_sv_GW at 900 eV": 6.465}, "error_in_%": {"Kr and Re at 400 eV": 6.8, "Kr and Re_pv at 400 eV": 7.1, "Kr_GW and Re_sv_GW at 900 eV": 0.8}}, {"distance_Å": 2.0, "all_electrons_eV": 2.292, "VASP_eV": {"Kr and Re at 400 eV": 2.46, "Kr and Re_pv at 400 eV": 2.442, "Kr_GW and Re_sv_GW at 900 eV": 2.309}}, {"distance_Å": 2.2, "all_electrons_eV": 0.703, "VASP_eV": {"Kr and Re at 400 eV": 0.762, "Kr and Re_pv at 400 eV": 0.766, "Kr_GW and Re_sv_GW at 900 eV": 0.702}}, {"distance_Å": 2.4, "all_electrons_eV": 0.184, "VASP_eV": {"Kr and Re at 400 eV": 0.199, "Kr and Re_pv at 400 eV": 0.219, "Kr_GW and Re_sv_GW at 900 eV": 0.182}}]}, "run_times": ["a free atom's levels in PySCF, in r²SCAN and then Hartree–Fock, to choose its frozen core, 2 runs (1 atoms): 3 to 19 s each on 16 vCPUs (AMD EPYC, Intel Xeon).", "all-electron runs of a free atom in PySCF: a search of its configurations in r²SCAN, and then LDA, PBE0, ωB97M-V, Hartree–Fock, MP2 and CCSD(T), 2 runs (1 atoms): 44 to 233 s each on 16 vCPUs (AMD EPYC, Intel Xeon).", "all-electron runs of the pair at each distance in PySCF: a search of its configurations in r²SCAN, and then LDA, PBE0, ωB97M-V, Hartree–Fock, MP2 and CCSD(T) (2 atoms): 6,472 s on 32 vCPUs (AMD EPYC).", "a search of the pair's configurations, in all-electron Hartree–Fock in PySCF (2 atoms): 2,455 s on 32 vCPUs (AMD EPYC).", "all-electron runs of a free atom in PySCF, from each high-spin filling of its s and d orbitals: r²SCAN, LDA, PBE0, ωB97M-V, Hartree–Fock, MP2 and CCSD(T) (1 atoms): 267 s on 16 vCPUs (Intel Xeon).", "all-electron r²SCAN single points without spin in PySCF, of the pair and its atoms (2 atoms): 230 s on 16 vCPUs (AMD EPYC)."]}